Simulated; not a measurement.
{"formula": "Ga7Sn", "space_group": "I4/mmm", "property": "plasma frequency and Fermi velocity", "method": {"name": "r²SCAN", "program": "The DFT code and BoltzTraP2 26.3.1", "known_error": "In our tests on 28 metals, its plasma frequencies missed the measured ones by 13% in the median and were mostly too high, most of all in the magnets Fe and FeSn, at 1.7 and 2.6 times the measured."}, "notes": ["BoltzTraP2 interpolated the bands from 918 irreducible k-points. The sums over the Fermi surface are at 300 K, without spin–orbit coupling. The plasma frequency is Drude's, unscreened. All electrons are taken to have one mean free path λ, which isn't calculated. Correlations that make electrons heavier are left out.", "The remaining notes are on the crystal's structure and ground state.", "r²SCAN puts grey tin, the reference for Sn, about 0.1 eV per atom too far below white tin, the metal (against the real difference in Mehl et al., arXiv:2010.07168). So a metal's formation energy can be about 0.1 eV too high for each Sn atom, as our fit to measured intermetallics also finds, with a wide scatter. That changes its energy above the hull only where elemental Sn is a competing phase."], "values": {"plasma_frequency_eV": 10.98, "rms_fermi_velocity_1e5_m_per_s": 15.8, "resistivity_times_mean_free_path_1e-16_ohm_m2": 6.69, "lowest_plasma_frequency_eV": 10.39, "highest_plasma_frequency_eV": 11.27, "resistivity_times_mean_free_path_along_best_axis_1e-16_ohm_m2": 6.32, "resistivity_times_mean_free_path_along_worst_axis_1e-16_ohm_m2": 7.58}, "structure": {"cell": {"a": 4.082, "c": 18.536}, "sites": [["Ga", "2a", 0, 0, 0], ["Ga", "4e", 0, 0, 0.2485], ["Ga", "8g", 0, 0.5, 0.1332], ["Sn", "2b", 0, 0, 0.5]], "relaxed_in": "r²SCAN", "starting_structure": "a calculated one from the Alexandria database"}, "ground_state": {"method": "r²SCAN", "program": "dft", "energy_above_hull_meV_per_atom": 170, "magnetic_order": "none"}, "notes_on_the_results": {"notes": ["The plasma frequency is 11.27 eV in the ab plane and 10.39 along c, with a root mean square of 10.98. On their own k-mesh, these sums have 0.36 states per eV and atom at the Fermi level.", "The resistivity times λ is 6.32 × 10⁻¹⁶ Ω m² in the ab plane and 7.58 along c, with a harmonic mean of 6.69."]}, "run_times": {"this_property": ["r²SCAN single point with band energies (8 atoms, 400 k-points, bands at 60 k-points): 12 s on 4 vCPUs (Intel Xeon).", "r²SCAN single point with band energies, 6 runs (8 atoms, 400 k-points): from 11 s (bands at 157 k-points) to 16 s (bands at 320 k-points) on 16 vCPUs, summing to 79 s.", "BoltzTraP2, band interpolation and Boltzmann transport, 4 runs (8 atoms, 8 bands): from 15 s (157 irreducible k-points) to 21 s (918 irreducible k-points) on 4 vCPUs (Intel Xeon), summing to 69 s.", "Together these used 26 vCPU-minutes."]}}